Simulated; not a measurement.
{"formula": "Cu2ZnMnTe4", "space_group": "I-42m", "property": "magnetic moments under pressure", "method": {"name": "r²SCAN+rVV10, from cells of slightly less and more volume with the shape and atoms relaxed, at 0 K", "program": "dft", "known_error": "In our tests of r²SCAN on three strongly magnetic metals, the net moment's fall with pressure was within 12% of the measured one in two of them, but three times too small in YFe₂, and in 29 crystals whose d ln m/d ln V was 1 or more, another meta-GGA found no magnetic order in half, and typically differed by a factor of two in the rest."}, "notes": ["The values leave out spin–orbit coupling.", "The remaining notes are on the crystal's structure and ground state.", "r²SCAN+rVV10 can give a metal moments that are too large, or that the real one lacks, and can choose the wrong order."], "values": {"log_moment_slope_with_log_volume": 0.62, "hydrostatic_bulk_modulus_GPa": 53.3}, "structure": {"cell": {"a": 5.974, "c": 11.982}, "sites": [["Cu", "4d", 0, 0.5, 0.25], ["Zn", "2a", 0, 0, 0], ["Mn", "2b", 0, 0, 0.5], ["Te", "8i", 0.2514, 0.2514, 0.3686]], "relaxed_in": "r²SCAN+rVV10", "starting_structure": "a calculated one from the Open Quantum Materials Database"}, "ground_state": {"method": "r²SCAN+rVV10", "program": "dft", "energy_above_hull_meV_per_atom": 76, "magnetic_order": "ferromagnetic"}, "notes_on_the_results": {"notes": ["With 2% less and more volume (steps of 0.02 in ln V), and the shape and atoms relaxed, in the same magnetic order, the pressure changes by +1.11 and −1.02 GPa, which is a bulk modulus of 53.3 GPa. Each 1% of volume changes a by 0.34% and c by 0.32%.", "The integral of the spin density's size, which is 0.71 μB per atom, changes by −1.26% when squeezed and by +1.21% when stretched, so d ln m/d ln V is 0.62. The net moment changes by −0.021 and +0.017 μB per formula unit."]}, "run_times": {"this_property": ["r²SCAN+rVV10 relaxation in a fixed cell, 5 runs (8 atoms, 432 k-points, spin-polarised): from 16 s (1 step) to 25 s (2 steps) on 16 vCPUs, summing to 1.8 min."]}}